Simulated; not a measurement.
{"reaction": "Ni(CO)3(OH2) → Ni(CO)3 + H2O", "what": "Loss of OH2 from aquatricarbonylnickel as a neutral molecule, in the gas", "ligands": {"CO": "carbonyl", "OH2": "aqua"}, "about": "Each species is calculated as one uncharged molecule in vacuum, in its lowest form found, whatever its form in a real solid, liquid or vapour. Molecules are chosen to fill series, and some have never been made.", "series": ["Loss of L from Ni(CO)3L as a neutral molecule, in the gas"], "method": {"program": "The DFT code, in Gaussian basis sets, with all electrons and scalar relativity (X2C).", "structures": "Shapes, conformers and spins were searched with the learned potential OrbMol-v2. The lowest few of each spin were then relaxed in PBE0-D3(BJ), which also gave the harmonic vibrations. That used x2c-TZVPPall on C and H, and the energies' basis on other atoms.", "energies": "Single points on those structures, each with a search for lower electronic states, in x2c-TZVPPall (quadruple zeta from K on) with added diffuse functions, and with no counterpoise correction. Open shells are unrestricted, and so is a singlet where that lowers it. Each species has the spin that is lowest in ωB97M-V, which is the main method. ωB97M(2) is a double hybrid.", "CCSD(T)": "On restricted Hartree–Fock orbitals, in x2c-TZVPPall, plus MP2's change on going to x2c-QZVPPall with added diffuse functions. Hf to Hg instead have cc-pwCVTZ-PP and cc-pwCVQZ-PP, with core potentials. The valence is correlated, with any shells just under it, and the rest is frozen. It isn't extrapolated to a complete basis.", "thermal_terms": "An ideal gas at 1 bar, of rigid rotors with PBE0-D3(BJ)'s unscaled harmonic vibrations. The entropy of modes under about 100 cm⁻¹ is damped by Grimme's formula. Only one conformer counts, so entropies and free energies of floppy molecules are rough. All the methods share these terms, and the spin–orbit shift.", "charges_and_bond_orders": "Intrinsic charges and spin populations come from the DFT code's own form of intrinsic atomic orbitals, and bond orders are Wiberg–Mayer indices in similar orbitals.", "spin_orbit_coupling": "Only degenerate radicals' first-order lowering is counted, from their PBE0 orbitals, or for a free atom from the DFT code's built-in PBE atom."}, "check_against_measurements": "On 25 measured binding enthalpies of neutral ligands (mostly CO on transition metals, and amines and ethers on group 13), ωB97M-V is off by a mean of 13 kJ/mol (12%), and misses the marks that were set beforehand. Its changes between like molecules are 52% off, and 23 of the 27 clear ones have the right sign. The other methods' mean errors are PBE0-D3(BJ) 14% (a miss), r²SCAN-D4 17% (a miss), ωB97M(2) 27% (a miss), CCSD(T) 9.9% on 18. CCSD(T)'s leaves out 2 cases with a free Cu atom or opposed spins, withheld by a rule made after this check showed that such values can be far off.", "check_of_the_search": "Of 139 random reactions that were searched again, with 2.5 times the effort and other random starts, 0 of 263 species and 2 of 32 saddles came out over 4 kJ/mol lower. The largest fall in a barrier was 41 kJ/mol (13%). The reaction enthalpies moved by a mean of 0.1 kJ/mol (0.04%). That leaves out 1 whose repeat hadn't ended.", "products_less_reactants": {"enthalpy_at_298_K_kJ_per_mol": {"ωB97M-V": 16.9, "PBE0-D3(BJ)": 18.7, "r²SCAN-D4": 35.7, "ωB97M(2)": 47.9, "CCSD(T)": 27.3}, "agreement": "The 5 values agree on its sign. They span 31 kJ/mol, or 184% of ωB97M-V's.", "its_parts_kJ_per_mol": {"ωB97M-V electronic energy": 23.5, "spin–orbit shift": 0.0, "PBE0-D3(BJ) zero-point energy": -7.6, "heating to 298 K": 1.0}, "PBE0-D3(BJ)_entropy_at_298_K_J_per_mol_K": 113, "ωB97M-V_Gibbs_energy_at_1_bar_kJ_per_mol": {"298 K": -17, "500 K": -41, "700 K": -65}, "D3(BJ)_dispersion's_part_of_PBE0's_value_kJ_per_mol": 6.2}, "the_broken_bond_in_PBE0-D3(BJ)": {"ligand": "OH2", "distances_Å": {"Ni–O": 2.26}, "bond_order": 0.09, "relaxed_force_constant_N_per_m": 28, "ligand's_intrinsic_charge_e": 0.06, "ligand's_Bader_charge_e": 0.05, "electronic_energy_to_part_the_unrelaxed_fragments_kJ_per_mol": 40, "their_relaxation_afterwards_kJ_per_mol": {"the rest": -15, "the ligand": 0}}, "ceilings_on_the_rate": {"method": "A rough ceiling, as no path was searched: the equilibrium constant, times the rate at which the two products would rejoin if every collision of hard spheres 5 Å across did so, and at most kT/h. A barrier to rejoining, a change of spin or the need to line up makes the real rate lower, perhaps by powers of ten. It's the forward rate alone, in the high-pressure limit, so a small molecule at a reactor's pressure can be far slower, and a surface far faster. The rates aren't checked against measurements, and an error of 10 kJ/mol changes one 8-fold at 300 °C. The methods share their entropies, whose error can be tenfold too, and isn't in the spread.", "200 °C": {"log10_of_the_rate_per_s": {"ωB97M-V": 13.0, "PBE0-D3(BJ)": 13.0, "r²SCAN-D4": 12.1, "ωB97M(2)": 10.7, "CCSD(T)": 13.0}, "spread_across_methods_in_powers_of_ten": 2.2, "at the cap that kT/h sets": ["ωB97M-V", "PBE0-D3(BJ)", "CCSD(T)"]}, "300 °C": {"log10_of_the_rate_per_s": {"ωB97M-V": 13.1, "PBE0-D3(BJ)": 13.1, "r²SCAN-D4": 12.8, "ωB97M(2)": 11.7, "CCSD(T)": 13.1}, "spread_across_methods_in_powers_of_ten": 1.4, "at the cap that kT/h sets": ["ωB97M-V", "PBE0-D3(BJ)", "CCSD(T)"]}, "400 °C": {"log10_of_the_rate_per_s": {"ωB97M-V": 13.1, "PBE0-D3(BJ)": 13.1, "r²SCAN-D4": 13.1, "ωB97M(2)": 12.3, "CCSD(T)": 13.1}, "spread_across_methods_in_powers_of_ten": 0.9, "at the cap that kT/h sets": ["ωB97M-V", "PBE0-D3(BJ)", "r²SCAN-D4", "CCSD(T)"]}}, "species": [{"species": "Ni(CO)3(OH2)", "name": "aquatricarbonylnickel", "formula": "C3H2NiO4", "spin": "singlet", "starts_relaxed": {"by the learned potential": 24, "by DFT, until clearly higher": 2}, "in_PBE0-D3(BJ)": {"bonds_to_the_centre": [{"ligand": "CO", "count": 3, "distances_Å": {"Ni–C": 1.78}, "bond_order": 0.71, "relaxed_force_constant_N_per_m": 237, "ligand's_intrinsic_charge_e": -0.21}, {"ligand": "OH2", "count": 1, "distances_Å": {"Ni–O": 2.26}, "bond_order": 0.09, "relaxed_force_constant_N_per_m": 28, "ligand's_intrinsic_charge_e": 0.06}], "angles_degrees": {"C–Ni–C": [114, 115], "C–Ni–O": [103, 105]}, "centre's_charge_e": {"intrinsic": 0.59, "Bader": 0.51}, "dipole_moment_D": 3.81, "highest_filled_level_eV": -6.81, "orbital_gap_eV": 4.93, "zero_point_energy_kJ_per_mol": 126.4, "entropy_at_298_K_J_per_mol_K": 432, "strongest_harmonic_infrared_bands_[cm⁻¹,km/mol]": [[367, 159], [483, 150], [2106, 2601], [2185, 83], [3957, 97]], "atoms_Å": "Ni 0.000 0.000 0.000; C -1.651 0.664 -0.016; O -2.663 1.183 -0.027; C 0.922 0.324 1.485; O 1.512 0.639 2.406; C 0.898 0.269 -1.515; O 1.467 0.547 -2.459; O -0.335 -2.235 0.008; H 0.502 -2.699 0.076; H -0.839 -2.496 0.781"}}, {"species": "Ni(CO)3", "name": "tricarbonylnickel", "formula": "C3NiO3", "spin": "singlet", "starts_relaxed": {"by the learned potential": 16, "by DFT, until clearly higher": 3}, "in_PBE0-D3(BJ)": {"bonds_to_the_centre": [{"ligand": "CO", "count": 3, "distances_Å": {"Ni–C": 1.783}, "bond_order": 0.69, "relaxed_force_constant_N_per_m": 247, "ligand's_intrinsic_charge_e": -0.16}], "angles_degrees": {"C–Ni–C": [120]}, "centre's_charge_e": {"intrinsic": 0.48, "Bader": 0.46}, "dipole_moment_D": 0.0, "highest_filled_level_eV": -7.44, "orbital_gap_eV": 4.66, "zero_point_energy_kJ_per_mol": 62.2, "entropy_at_298_K_J_per_mol_K": 357, "strongest_harmonic_infrared_bands_[cm⁻¹,km/mol]": [[485, 182], [516, 21], [2128, 2682]], "atoms_Å": "Ni 0.000 0.000 0.000; C 0.819 -1.039 -1.196; O 1.339 -1.700 -1.957; C 0.043 1.773 -0.182; O 0.070 2.902 -0.297; C -0.860 -0.735 1.378; O -1.407 -1.203 2.255"}}, {"species": "H2O", "name": "water", "formula": "H2O", "smiles": "O", "spin": "singlet"}], "run_times": ["search over shapes, conformers and spins, with the learned potential OrbMol-v2, 3 runs (3 to 10 atoms): 13 to 34 s each on 4 vCPUs (AMD EPYC).", "PBE0-D3(BJ) relaxations and vibrations, in the DFT code, 3 runs (3 to 10 atoms): 7 to 258 s each on 4 vCPUs (AMD EPYC).", "single points in four functionals, with PBE0's charges and bond orders, in the DFT code, 3 runs (3 to 10 atoms): 13 to 79 s each on 4 vCPUs (AMD EPYC).", "CCSD(T) in a triple-zeta basis, and MP2 in a quadruple-zeta one, in the DFT code (10 atoms): 145 s on 16 vCPUs (AMD EPYC).", "CCSD(T) in a triple-zeta basis, and MP2 in a quadruple-zeta one, in the DFT code (7 atoms): 88 s on 8 vCPUs (AMD EPYC).", "CCSD(T) in a triple-zeta basis, and MP2 in a quadruple-zeta one, in the DFT code (3 atoms): 3 s on 4 vCPUs (AMD EPYC).", "PBE0-D3(BJ) single points of the two unrelaxed fragments, in the DFT code (7 atoms): 10 s on 4 vCPUs (AMD EPYC)."]}